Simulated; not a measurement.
{"formula": "Sc3MnZn2", "space_group": "P4/mmm", "property": "magnetic ground state among collinear orders", "method": {"name": "r²SCAN", "program": "dft", "known_error": "On metals of V to Ni other than oxides and halides in our tests, it told rightly whether a magnet has a net moment or is an antiferromagnet in 82 of 96, made strong magnets' net moments 14% too large on average, and gave moments to 13 of 22 that have no magnetic order. Its competing phases and elements may have used any of our builds. Put on one zero, their energies agreed within 0.13 meV per atom in nine of ten, but about one magnetic run in fifty ended in another state."}, "notes": ["The moments are spins alone, and a site's is that within a sphere whose radius is about 0.4 of its atom's shortest bond.", "A label such as Sc2 counts that element's sites, in the structure's order.", "Plain r²SCAN's moments in the antiferromagnetic metals that we tested were about right where the measured ones are large, but 1 to 2 μB too high where those are about 2 μB or less. Plain r²SCAN also gives moments, small or large, to many metals that have no magnetic order."], "caution": "Some of these results are doubtful; see the notes after them.", "structure": {"cell": {"a": 3.354, "c": 10.027}, "sites": [["Sc", "1a", 0, 0, 0], ["Sc", "2g", 0, 0, 0.3316], ["Mn", "1d", 0.5, 0.5, 0.5], ["Zn", "2h", 0.5, 0.5, 0.1663]], "relaxed_in": "r²SCAN", "starting_structure": "a calculated one from the Alexandria database"}, "values": {"magnetic_order": "antiferromagnetic", "kind_of_order_is_decided_in_this_method": false, "net_moment_μB_per_formula_unit": 0.0, "site_moments_μB": {"Sc2": [0.26, -0.26], "Mn": [3.87, -3.87]}, "list_of_orders": [{"order": "the ground state's order (spins opposed in none of the Mn–Mn pairs at 3.35 Å and all at 10.07 Å)", "energy_meV_per_magnetic_atom": -2.6}, {"order": "spins opposed in none of the Mn–Mn pairs at 3.35 Å and half at 10.07 Å", "energy_meV_per_magnetic_atom": -0.6}, {"order": "parallel spins", "energy_meV_per_magnetic_atom": 0}, {"order": "spins opposed in 1/4 of the Mn–Mn pairs at 3.35 Å and all at 10.07 Å", "energy_meV_per_magnetic_atom": 68}, {"order": "spins opposed in all of the Mn–Mn pairs at 3.35 Å and all at 10.07 Å", "energy_meV_per_magnetic_atom": 225}]}, "ground_state": {"method": "r²SCAN", "program": "dft", "energy_above_hull_meV_per_atom": 30}, "notes_on_the_results": {"notes": ["By their coarse meshes of k-points, the list's energies can be several meV off.", "The magnetic order is undecided, since the lowest states are too close to rank with confidence. One of them has a net moment of 2.9 μB per formula unit, and the values are for another. Spins are parallel out to 9.49 Å, and opposed in all of the Mn–Mn pairs at 10.03 Å and in none at 10.06 Å. The spins form alternating (001) layers, 10.0 Å apart.", "This is the lowest state found from nine collinear starts. The list's distances and energies, per Mn, are from rougher runs with fewer k-points, on the structure relaxed from parallel spins. With the two compared states relaxed and with the full k-points, this state lies 3.7 meV per Mn below parallel spins. The list leaves out further states, from +72 up."]}}